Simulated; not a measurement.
{"formula": "CsInNpF6", "space_group": "P312", "property": "Mössbauer parameters", "of": {"nucleus": "237Np"}, "method": {"name": "r²SCAN", "program": "dft", "known_error": "In our tests its isomer shifts missed 6 measured ones by 6 mm/s on average, of a range of 92."}, "notes": ["The parameters are for atoms at rest. They are calculated with harder PAW data than usual. Velocities are for the γ ray of 59.54 keV. They are calculated without the U, on the structure and in the magnetic order that r²SCAN+U gave. The coupling is eQVzz, for the ground level's tabulated quadrupole moment Q of +3886 mb (Stone, IAEA, INDC(NDS)-0833, 2021).", "The isomer shift is against NpAl₂, from the density at the nucleus by a straight line that is fitted to the measured shifts of 6 sites. So few sites, of which only one is in a metal, make the known error itself unsure. The one of Np(VI) was missed by 16 mm/s when it was left out of the fit. We haven't compared this nucleus's calculated couplings with measured ones.", "Spin–orbit coupling is left out, which can move the gradients at and beside In and Np. In our tests it moved some heavy elements' by next to nothing, and Bi's in Bi₂Se₃ by over half.", "The gradients are those of the magnetic state, whose order, uneven filling of the orbitals or slight distortion can give a site a gradient or an asymmetry that the structure's symmetry forbids.", "The remaining notes are on the crystal's structure and ground state.", "The ground state's moments on neptunium are the spins alone, without the orbital moments that spin–orbit coupling brings. The real moments on neptunium, and their order, may be quite different, or they may vanish.", "With spin–orbit coupling a gap in r²SCAN+U is usually too narrow, so it needn't be nearer the real one than the gap without.", "r²SCAN+U can choose the wrong magnetic order, or give one to a crystal that really has none."], "caution": "The crystal's structure or ground state is in some doubt; see the notes after the results.", "structure": {"cell": {"a": 6.795, "c": 5.629}, "sites": [["Cs", "1a", 0, 0, 0], ["In", "1d", "1/3", "2/3", 0.5], ["Np", "1f", "2/3", "1/3", 0.5], ["F", "6l", 0.4023, 0.0593, 0.7094]], "relaxed_in": "r²SCAN+U (U = 1 eV on Np)", "starting_structure": "a calculated one from the Alexandria database"}, "values": {"sites": {"Np": {"isomer_shift_mm_per_s": -7, "quadrupole_coupling_mm_per_s": null}}}, "ground_state": {"method": "r²SCAN+U", "program": "dft", "energy_above_hull_meV_per_atom": 182, "magnetic_order": "ferromagnetic", "kind_of_order_is_decided_in_this_method": false}, "notes_on_the_results": {"notes": ["At Np the calculation gives a quadrupole coupling eQVzz of +45.68 mm/s, from Vzz = +23.3 along c and η = 0, with Vzz in 10²¹ V/m².", "No quadrupole coupling is given as a value, since the f shell may be partly filled, and this calculation can't be relied on for which of its orbitals are filled.", "No hyperfine field is given, since at Np it usually comes mostly from the 5f electrons' orbital moment, which needs spin–orbit coupling.", "The remaining notes are on the crystal's structure and ground state.", "The magnetic order is undecided, since the lowest states are too close to rank with confidence.", "The gap depends on the order: in r²SCAN+U and on the same k-points, another state, with opposed spins and no net moment, has a gap that is 0.06 eV wider.", "The electrons with a U may settle in several states, and this is the lowest that a search found in this cell."]}, "run_times": {"this_property": ["r²SCAN single point, 2 runs (9 atoms, spin-polarised): 35 s (4×4×4 k-mesh) and 97 s (252 k-points) on 4 vCPUs (Intel Xeon).", "r²SCAN single point with electric field gradients (9 atoms, 252 k-points, spin-polarised, 800 eV cutoff): 5.5 min on 4 vCPUs (Intel Xeon).", "Together these used 31 vCPU-minutes."]}}